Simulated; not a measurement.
{"formula": "Hf4Co2In4Sn", "space_group": "P2/m", "property": "Bader charges", "method": {"name": "r²SCAN, with Bader's analysis of the density", "program": "our DFT code", "known_error": "In our tests on over 100 crystals, our DFT code's and VASP's mean charges of an element differed by 0.01 e in the median, and by about 0.3 e at most, in perchlorates, where our DFT code's match a calculation with all the electrons."}, "notes": ["Sites are numbered by element in the order of the structure's list, and are given only where an element's atoms differ by 0.05 e or more.", "A Bader charge is not an oxidation state: in a salt it's usually smaller, and in an alloy it also counts how the atoms share the space.", "Our own script averages the atoms' charges, and gives any maximum of the density on a bond between two like atoms of a non-metal or metalloid to those atoms.", "Electrons between the atoms, as in an electride, count as an atom's unless the density has a maximum there.", "The values leave out spin–orbit coupling.", "The remaining notes are on the crystal's structure and ground state.", "r²SCAN puts the magnetic metals Cr, Fe and Co too low in energy beside many of their compounds, so one that has been made can seem unstable, most of all where that element is among its competing phases.", "r²SCAN can give a metal moments that are too large, or that the real one lacks, and can choose the wrong order."], "structure": {"cell": {"a": 7.439, "b": 3.221, "c": 9.156, "beta": 95.12}, "sites": [["Hf", "2m", 0.3099, 0, 0.1527], ["Hf", "2m", 0.3008, 0, 0.5607], ["Co", "2n", 0.423, 0.5, 0.3658], ["In", "2n", 0.0379, 0.5, 0.3351], ["In", "2n", 0.3465, 0.5, 0.856], ["Sn", "1b", 0, 0.5, 0]], "relaxed_in": "r²SCAN", "starting_structure": "a calculated one, made by putting other elements into a structure from the Materials Project or the Crystallography Open Database and relaxing it with the learned potential PET-OMat"}, "values": {"mean_charges_e": {"Hf": 1.3, "Co": -1.32, "In": -0.48, "Sn": -0.65}, "charges_of_unlike_sites_e": {"Hf1": 1.24, "Hf2": 1.36}, "mean_basin_volumes_Å3": {"Hf": 15.7, "Co": 16.6, "In": 24.1, "Sn": 26.0}}, "ground_state": {"method": "r²SCAN", "program": "our DFT code", "energy_above_hull_meV_per_atom": 15, "magnetic_order": "antiferromagnetic"}, "run_times": {"this_property": ["Our DFT code, r²SCAN single point with Bader charges (11 atoms, 400 k-points, spin-polarised): 3.5 min on 16 vCPUs (AMD EPYC)."]}}